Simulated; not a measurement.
{"formula": "Ce2AsTe3", "space_group": "P-4m2", "property": "altermagnetism and spin splitting", "method": {"name": "r²SCAN+rVV10", "program": "dft", "known_error": "Its classing of a given order agreed with a second analysis for all 137 antiferromagnets in our tests, so it is as sure as the calculated order and structure."}, "notes": ["These values belong to the calculated collinear order, which may well not be the real one, and another order would have others.", "The values leave out spin–orbit coupling.", "The remaining notes are on the crystal's structure and ground state.", "r²SCAN leaves the 4f electron of trivalent Ce at the Fermi level, which can make an insulator a metal. A partly filled 4f shell has several states in r²SCAN, and a calculation can end in one that is up to 0.1 eV per atom above the lowest.", "r²SCAN+rVV10 can give a metal moments that are too large, or that the real one lacks, and can choose the wrong order."], "caution": "The crystal's structure or ground state is in some doubt; see the notes after the results.", "values": {"is_altermagnet": false, "largest_spin_moment_within_a_sphere_μB": 0.95, "best_other_order_less_best_altermagnet_meV_per_magnetic_atom": -95}, "structure": {"cell": {"a": 4.336, "c": 9.194}, "sites": [["Ce", "2g", 0, 0.5, 0.2658], ["As", "1a", 0, 0, 0], ["Te", "1b", 0.5, 0.5, 0], ["Te", "2g", 0, 0.5, 0.6297]], "relaxed_in": "r²SCAN+rVV10", "starting_structure": "a calculated one from the Alexandria database"}, "ground_state": {"method": "r²SCAN+rVV10", "program": "dft", "energy_above_hull_meV_per_atom": 2, "magnetic_order": "antiferromagnetic", "kind_of_order_is_decided_in_this_method": false}, "notes_on_the_results": {"notes": ["In the calculated order, spins are opposed in all of the Ce–Ce pairs at 4.34 Å and in half at 5.29 Å. The real crystal's pattern can be another.", "It isn't an altermagnet, since a translation takes one spin's atoms to the other's, which makes the two spins' bands the same at every k-point. Of the orders that were searched, the best altermagnet lies 95 meV per Ce higher. That compares the best order of each sort on the structure and k-points of the search's rougher runs, and so leaves out what each gains by relaxing.", "The remaining notes are on the crystal's structure and ground state.", "The magnetic order is undecided, since the states that were compared may fill their orbitals differently.", "In its magnetic order, a distortion strains the crystal by up to 0.3%, which is averaged out in the structure that is given."]}}